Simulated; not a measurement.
{"formula": "K2NaSnAs2", "space_group": "Ibam", "property": "orbital make-up of the electronic states", "method": {"name": "r²SCAN+rVV10, with Löwdin's projections of the states", "program": "our DFT code", "known_error": "In our tests on 61 crystals, our DFT code and VASP agreed within 0.05 eV on a centre and 1 point on a share nine times in ten, but another choice of orbitals often changes a share by 10 to 60% of itself, and typically moves a centre by 0.1 eV, or by 0.3 for an early metal's d and 0.7 for a metal's p."}, "notes": ["Our DFT code projects the states on free atoms' orbitals, made orthogonal by Löwdin's method, and our own script averages over energy, so counts and shares are approximate.", "A shell's centre is the mean energy of the middle 80% of its filled states, over all its element's atoms, and its marks are the means around their 10% and 90% points. Its count includes its share of the bonds, so a formally empty shell has one too.", "Energies are from the Fermi level, and states are counted down to −17 eV. A shell may have gaps between its marks, so its centre is a mean and needn't be a level. Weight in a distant band can pull a mark far out, and the centre too.", "Densities of states are of both spins, and are converged to about 5%, except beside narrow peaks and in dips. Those at the Fermi level are averaged over about 0.1 eV, so beside a steep edge they take in its tail.", "The empty d shell of K isn't projected on, though those of Ca, Sr and Ba are. So the other atoms' figures take in part of that weight, and can read up to about a fifth higher than they would beside one of those three.", "The rest of the states lies in shells that aren't named, such as most elements' outer s, or in no orbital, as between the atoms. Most metals' empty p shells aren't projected on, so their neighbours' counts and shares take in part of that weight.", "These states are calculated without spin–orbit coupling, which would split Sn 5p."], "structure": {"cell": {"a": 6.771, "b": 15.311, "c": 6.883}, "sites": [["K", "8j", 0.2389, 0.1759, 0], ["Na", "4a", 0, 0, 0.25], ["Sn", "4b", 0.5, 0, 0.25], ["As", "8j", 0.2282, 0.3962, 0]], "relaxed_in": "r²SCAN+rVV10", "starting_structure": "a calculated one from the Alexandria database"}, "values": {"filled_shells": {"K 3p": {"electrons_per_atom": 6.0, "centre_eV": -15.6, "lower_mark_eV": -15.7, "upper_mark_eV": -15.5}, "Sn 5s": {"electrons_per_atom": 1.6, "centre_eV": -7.17, "lower_mark_eV": -11.8, "upper_mark_eV": -0.6}, "Sn 5p": {"electrons_per_atom": 2.2, "centre_eV": null, "lower_mark_eV": null, "upper_mark_eV": -2.5}, "As 4s": {"electrons_per_atom": 1.7, "centre_eV": -10.66, "lower_mark_eV": -11.9, "upper_mark_eV": -6.8}, "As 4p": {"electrons_per_atom": 4.2, "centre_eV": -2.5, "lower_mark_eV": -5.0, "upper_mark_eV": -1.2}}, "states_at_the_fermi_level_per_eV_per_atom": 0.26, "mean_states_per_eV_per_atom_in_ranges_from_the_fermi_level": {"−1.5 to 0 eV": 0.16, "−0.3 to 0 eV": 0.42, "0 to 0.3 eV": 0.24, "0 to 1.5 eV": 0.28}, "shares_at_the_fermi_level_percent": {"As 4p": 52, "Sn 5s": 24, "Sn 5p": 4, "As 4s": 2, "the rest": 18}, "states_at_the_fermi_level_per_eV_per_atom_of_its_element": {"Sn 5s": 0.37, "Sn 5p": 0.062, "As 4s": 0.017, "As 4p": 0.4}}, "ground_state": {"method": "r²SCAN+rVV10", "program": "our DFT code", "energy_above_hull_meV_per_atom": 83, "magnetic_order": "none"}, "notes_on_the_results": {"notes": ["Part of Sn 5p lies far down, among the s bands, which pull its lower mark down to −11.0 eV, and can pull its centre too, which comes out at −4.52 eV, so neither is given as a value.", "Within 1.5 eV of the Fermi level the density of states, per eV and atom and averaged over about 0.1 eV, is highest (0.88) at the lower end of that range. Unaveraged, it is under 0.002, as in a gap or a very light band, from about −1.37 to −0.52 eV."]}, "run_times": {"this_property": ["Our DFT code, r²SCAN+rVV10 single point with density of states (12 atoms, 6×6×6 k-mesh, 11×11×11 k-mesh for the density of states): 56 s on 16 vCPUs (Intel Xeon)."]}}